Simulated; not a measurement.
{"formula": "C28H18Br4CuF2N2O2", "space_group": "C2", "property": "band gap", "method": {"name": "HSE06, without phonons or spin–orbit coupling", "program": "dft", "known_error": "In our tests on nine magnetic oxides of copper, HSE06's gap was always wider than the measured one, by 1.4 eV on average."}, "notes": ["Excitations within a partly filled d shell can absorb light far below this gap.", "Coordinates of k are in the reciprocal axes of the conventional cell.", "The remaining notes are on the crystal's structure and ground state.", "r²SCAN+rVV10 can choose the wrong magnetic order, or give one to a crystal that really has none."], "caution": "The crystal's structure or ground state is in some doubt; see the notes after the results.", "values": {"band_gap_eV": 2.96, "gap_type": "direct", "valence_top_at": "Γ", "conduction_bottom_at": "Γ", "least_direct_gap_eV": 2.96, "sizes_of_the_largest_moments_within_atomic_spheres_μB": {"Cu": 0.7}}, "structure": {"cell": {"a": 14.7, "b": 9.147, "c": 11.233, "beta": 122.2}, "sites": [["N", "4c", 0.0324, -0.0055, 0.8616], ["H", "4c", -0.0033, 0.5947, 0.6436], ["H", "4c", 0.019, 0.9262, 0.3431], ["H", "4c", 0.0442, 0.7455, 0.1186], ["H", "4c", 0.0862, 0.0795, 0.3303], ["H", "4c", 0.0854, 0.3333, 0.4784], ["H", "4c", 0.139, 0.9028, 0.819], ["H", "4c", 0.1816, 0.3557, 0.0299], ["H", "4c", 0.1964, 0.5999, 0.1449], ["H", "4c", 0.2369, 0.4842, 0.5071], ["Cu", "2a", 0, 0.066, 0], ["C", "4c", 0.0534, 0.9719, 0.2851], ["C", "4c", 0.0739, 0.5626, 0.7338], ["C", "4c", 0.0805, 0.4643, 0.8335], ["C", "4c", 0.1253, 0.7669, 0.2062], ["C", "4c", 0.1284, 0.9569, 0.8976], ["C", "4c", 0.1434, 0.877, 0.3021], ["C", "4c", 0.1678, 0.6166, 0.7514], ["C", "4c", 0.1669, 0.3167, 0.5665], ["C", "4c", 0.1782, 0.4279, 0.9509], ["C", "4c", 0.2098, 0.6841, 0.2203], ["C", "4c", 0.1877, 0.2121, 0.6667], ["C", "4c", 0.2261, 0.9851, 0.0298], ["C", "4c", 0.2285, 0.0765, 0.1345], ["C", "4c", 0.2477, 0.8994, 0.4166], ["O", "4c", 0.144, 0.1247, 0.1286], ["Br", "4c", 0.0466, 0.3778, 0.1948], ["Br", "4c", 0.1635, 0.7486, 0.6182], ["F", "4c", 0.1042, 0.1347, 0.6532]], "relaxed_in": "r²SCAN+rVV10", "starting_structure": "a measured one from the Crystallography Open Database"}, "ground_state": {"method": "r²SCAN+rVV10", "program": "dft", "energy_above_hull_meV_per_atom": 310, "band_gap_eV": 1.48, "magnetic_order": "ferromagnetic", "kind_of_order_is_decided_in_this_method": false}, "notes_on_the_results": {"notes": ["Both edges belong to the minority spin.", "The conduction bands are as low at the zone-boundary point k = (1, 0, −0.5), to within 0.01 eV.", "The remaining notes are on the crystal's structure and ground state.", "Its volume ends 6% smaller than in the measured structure from which it began. The calculation leaves out thermal and zero-point expansion.", "The magnetic order is undecided, since the lowest states are too close to rank with confidence. The spins lie 8.7 Å or more apart and hardly couple, so they would be paramagnetic at all but the lowest temperatures."]}, "run_times": {"this_property": ["HSE06 single point with band energies (57 atoms, 16 k-points, bands at 4 k-points, spin-polarised): 2.9 min on 32 vCPUs (Intel Xeon)."]}}